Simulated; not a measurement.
{"formula": "BaPb2SnS4", "space_group": "Imma", "property": "electric field gradients and quadrupole couplings", "method": {"name": "r²SCAN+rVV10", "program": "dft", "known_error": "In our tests on 74 crystals, 83 quadrupole couplings of various elements lay typically 10% from the measured ones, and within 25% four times in five, though small ones can be far off."}, "notes": ["The gradients are for atoms at rest. Vzz is the tensor's principal value of largest size. A coupling is the size of eQVzz/h, for the isotope's tabulated quadrupole moment Q (Stone, IAEA, INDC(NDS)-0833, 2021). A site's number counts its element's sites in the structure's order.", "Spin–orbit coupling is left out, which can move the gradients at and beside Pb and Sn. In our tests it moved some heavy elements' by next to nothing, and Bi's in Bi₂Se₃ by over half.", "We haven't compared a gradient at Pb1 and Pb2 with measurement, so the known error doesn't cover it.", "The remaining notes are on the crystal's structure and ground state.", "The ground state's two gaps alone don't show whether spin–orbit coupling has inverted the bands.", "Without spin–orbit coupling, the gap in r²SCAN+rVV10 of a compound of Pb, Bi or Po can be far wider than the real one, as it is in PbTe and Bi₂Te₃.", "With spin–orbit coupling a gap in r²SCAN+rVV10 is usually too narrow, unless the bands are inverted, so it needn't be nearer the real one than the gap without."], "values": {"sites": {"Ba": {"Vzz_1e21_V_per_m2": 1.96, "asymmetry": 0.45, "isotope": "137Ba", "quadrupole_coupling_size_MHz": 11.2, "highest_NQR_line_MHz": 5.78}, "Pb1": {"Vzz_1e21_V_per_m2": -1.16, "asymmetry": 0.32}, "Pb2": {"Vzz_1e21_V_per_m2": -1.7, "asymmetry": 0.46}, "Sn": {"Vzz_1e21_V_per_m2": -0.99, "asymmetry": 0.04}, "S1": {"Vzz_1e21_V_per_m2": -5.42, "asymmetry": 0.0, "Vzz_axis": "along c (along its bonds to Ba and Pb)", "isotope": "33S", "quadrupole_coupling_size_MHz": 9.1, "highest_NQR_line_MHz": 4.55}, "S2": {"Vzz_1e21_V_per_m2": 5.45, "asymmetry": 0.01, "Vzz_axis": "along c (along its bonds to Pb and Sn)", "isotope": "33S", "quadrupole_coupling_size_MHz": 9.15, "highest_NQR_line_MHz": 4.57}}}, "structure": {"cell": {"a": 8.527, "b": 8.526, "c": 12.041}, "sites": [["Ba", "4a", 0, 0, 0], ["Pb", "4b", 0, 0, 0.5], ["Pb", "4c", 0.25, 0.25, 0.25], ["Sn", "4d", 0.25, 0.25, 0.75], ["S", "8h", 0, 0.0052, 0.7455], ["S", "8i", 0.2409, 0.25, 0.503]], "relaxed_in": "r²SCAN+rVV10", "starting_structure": "a calculated one from the Alexandria database"}, "ground_state": {"method": "r²SCAN+rVV10", "program": "dft", "energy_above_hull_meV_per_atom": 73, "magnetic_order": "none"}, "notes_on_the_results": {"notes": ["By Löwdin's projections, S1's p orbital along the axis of Vzz holds 1.63 electrons, and the two across it 1.53 each on average; S2's p orbital along the axis of Vzz holds 1.50 electrons, and the two across it 1.61 each on average. These counts move charge from anions to cations, so they compare only between sites with like neighbours, and to about 0.03 electron. In our tests an imbalance of under 0.2 electron followed the gradient poorly."]}, "run_times": {"this_property": ["r²SCAN+rVV10 single point with electric field gradients (16 atoms, 108 k-points): 7 s on 16 vCPUs (AMD EPYC).", "r²SCAN+rVV10 single point (16 atoms, 108 k-points): 21 s on 16 vCPUs (Intel Xeon).", "Together these used 7.5 vCPU-minutes."]}}